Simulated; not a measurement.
{"series": "CCHO*, on the clean faces of conductors", "what_changes": "the face", "about": "These values are gathered from the members' own records, and the series may have further members that aren't given here. A pair of members is compared in the methods that have both. The methods disagree on it if two put it in opposite orders, each by more than any stated margin, and it's otherwise too close to tell if one is within that margin. Signs are counted likewise. A percentage is null where the mean size is within the margin. Agreement between methods doesn't show that they're right.", "quantities": [{"quantity": "the energy of 2 CH4(g) + H2O(g) → CCHO* + 4.5 H2(g), in eV", "methods_and_checks": ["Plane-wave PAW DFT. rev-vdW-DF2 made the structures and vibrations, from starts that learned potentials proposed, and r²SCAN+rVV10, optB88-vdW and RPBE are single points on those structures. optB88-vdW is close kin to rev-vdW-DF2, so their agreement shows little, and RPBE has no dispersion, so it binds large fragments too weakly. A star marks what is adsorbed. Each fragment is alone in its cell on a clean face, where a film that grows is crowded and rough. Energies are electronic, with no zero-point energy unless they say so. Against 9 binding energies of H, O and small molecules on Ru, Rh and Ir, derived from measurements, the mean absolute error was 0.33 eV (29% of the mean size) in rev-vdW-DF2, 0.49 (43%) in r²SCAN+rVV10, 0.33 (29%) in optB88-vdW and 0.29 (25%) in RPBE. In rev-vdW-DF2, all of them were too strong. RPBE's error is mostly that of NH₃ and two alkanes, which it binds too weakly or not at all. In rev-vdW-DF2, 7 differences between them of over 0.2 eV (0.61 on average) were 25% off, and 100% had the right sign. So rev-vdW-DF2 missed our pass mark (0.2 eV and 25%, with differences under 50% off and 85% right in sign). Trends between faces are barely tested. No measured case had a halogen, a precursor or a large ligand, or was on Mo or a compound."], "members": [{"member": "Ir(111)", "rev-vdW-DF2": 2.62, "r²SCAN+rVV10": 2.9, "optB88-vdW": 2.6, "RPBE": 3.33}, {"member": "Ir(211)", "rev-vdW-DF2": 2.06, "r²SCAN+rVV10": 2.2, "optB88-vdW": 2.14, "RPBE": 3.15}, {"member": "Mo(111)", "rev-vdW-DF2": 1.0, "r²SCAN+rVV10": 1.21, "optB88-vdW": 1.01, "RPBE": 2.09}, {"member": "Mo(321)", "rev-vdW-DF2": 0.77, "r²SCAN+rVV10": 0.9, "optB88-vdW": 0.8, "RPBE": 1.87}, {"member": "Ru(0001)", "rev-vdW-DF2": 2.3, "r²SCAN+rVV10": 2.54, "optB88-vdW": 2.31, "RPBE": 3.33}, {"member": "Ru(10-11)", "rev-vdW-DF2": 1.67, "r²SCAN+rVV10": 1.85, "optB88-vdW": 1.76, "RPBE": 2.81}, {"member": "Ru(10-15)", "rev-vdW-DF2": 1.35, "r²SCAN+rVV10": 1.48, "optB88-vdW": 1.4, "RPBE": 2.5}], "agreement": {"margin": 0.05, "all methods but RPBE": {"on_each_member's_sign": {"agree": 7, "disagree": 0}, "on_each_pair's_order": {"agree": 21, "disagree": 0}}, "all methods": {"on_each_member's_sign": {"agree": 7, "disagree": 0}, "on_each_pair's_order": {"agree": 20, "disagree": 0, "too_close_to_tell": 1}}, "r²SCAN+rVV10 against rev-vdW-DF2": {"on_each_member's_sign": {"agree": 7, "disagree": 0}, "on_each_pair's_order": {"agree": 21, "disagree": 0}, "mean_difference": 0.187, "mean_absolute_difference_as_percent_of_the_mean_size": 11.1, "mean_absolute_difference_in_changes_between_members_as_percent_of_their_mean_size": 8.4}, "optB88-vdW against rev-vdW-DF2": {"on_each_member's_sign": {"agree": 7, "disagree": 0}, "on_each_pair's_order": {"agree": 21, "disagree": 0}, "mean_difference": 0.0357, "mean_absolute_difference_as_percent_of_the_mean_size": 2.5, "mean_absolute_difference_in_changes_between_members_as_percent_of_their_mean_size": 5.8}, "RPBE against rev-vdW-DF2": {"on_each_member's_sign": {"agree": 7, "disagree": 0}, "on_each_pair's_order": {"agree": 20, "disagree": 0, "too_close_to_tell": 1}, "mean_difference": 1.04, "mean_absolute_difference_as_percent_of_the_mean_size": 62.1, "mean_absolute_difference_in_changes_between_members_as_percent_of_their_mean_size": 17.5}}}]}